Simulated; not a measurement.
{"formula": "MgF2", "space_group": "P4_2/mnm", "property": "a dopant's or impurity's charge states, levels and formation energy", "of": {"defect": "Nb on Mg's site"}, "series": ["Guests on Mg's site in MgF2 (P4_2/mnm)", "Nb on Mg's site in different crystals"], "results": {"r²SCAN": {"method": {"name": "r²SCAN supercell at one k-point, searched from several starting structures in PBEsol, corrected for its size, and set against HSE06's band edges, with the energies of the states that are stable or nearly so from a larger supercell of 192 atoms", "program": "VASP 6.6.1 for the supercells and the alignment of the band edges, and our DFT code for the host's permittivities, gap in HSE06 and competing phases, with our own scripts for the search, the relaxations and the size correction", "known_error": "As it's run here, against 33 measured levels of 4d and 5d metals on a site (21 in Si or Ge), this method was 0.18 eV off on average, or 14% of the gap (35% at worst), and mostly too high, where guessing mid-gap is 26% off. Any that it didn't find in the gap (5) count as at its edge. That passed our mark. The tests of the method as it's run here weren't blind: the calculation, and our rules for which values count, were refined after results on those cases had been seen, though nothing was fitted to them. Formation energies were checked only for 8 interstitial 3d metals in Si, and were 0.43 eV (16%) from measured ones on average, and mostly too low.", "formation_energies": "They are VASP's, all lowered by 0.10 eV, which is our DFT code's difference from it on single points at a charge of +1, each with its own elements. That is because VASP's PAW files here are lighter. At a charge of +3 the shifted energy still lies about 0.21 eV above our DFT code's."}, "values": {"host_band_gap_in_HSE06_eV": 9.47, "stable_charges": [3, 2, 1, 0], "transition_levels": [{"charges": "+3/+2", "above_valence_band_eV": 2.08, "below_conduction_band_eV": 7.39}, {"charges": "+2/+1", "above_valence_band_eV": 4.12, "below_conduction_band_eV": 5.34}, {"charges": "+1/0", "above_valence_band_eV": 6.44, "below_conduction_band_eV": 3.03}], "formation_energy_with_fermi_level_at_valence_band_top_eV": {"+3": -10.53, "+2": -8.45, "+1": -4.32, "0": 2.12, "-1": 12.45, "-2": 22.0}, "formation_energy_with_fermi_level_in_mid_gap_eV": 0.41, "growth_for_these_energies": {"favours_the_defect": "most", "chemical_potentials_from_elements_at_0_K_eV": {"Nb": 0.0, "Mg": -3.05}, "in_equilibrium_with": ["elemental Nb", "solid Nb₂F₅ from the Materials Project"]}, "unpaired_electrons": {"+3": 0, "+2": 1, "+1": 2, "0": 3}, "capture_of_a_carrier": {"charge_before": 2, "captures": "electron", "zero_phonon_line_eV": 5.34, "relaxation_energy_eV": 1.71, "mean_phonon_energy_meV": 70, "huang_rhys_factor": 24.4, "classical_barrier_to_nonradiative_capture_eV": 1.92, "emission_peak_if_radiative_eV": 3.63, "emission_width_at_300_K_eV": 0.87}}, "bader_charges": {"method": "Bader's partition of r²SCAN's density in our DFT code, on VASP's structures and spins, in units of e. They are usually much smaller than formal charges.", "by_the_cell's_charge": {"+3": {"guest": 3.2, "atom_that_it_replaces": 1.8, "nearest_neighbours": [{"element": "F", "count": 7, "mean_charge": -0.73, "in_the_perfect_crystal": -0.9}]}, "+2": {"guest": 2.77, "atom_that_it_replaces": 1.8, "nearest_neighbours": [{"element": "F", "count": 6, "mean_charge": -0.77, "in_the_perfect_crystal": -0.9}]}, "+1": {"guest": 2.24, "atom_that_it_replaces": 1.8, "nearest_neighbours": [{"element": "F", "count": 6, "mean_charge": -0.83, "in_the_perfect_crystal": -0.9}]}, "0": {"guest": 1.63, "atom_that_it_replaces": 1.8, "nearest_neighbours": [{"element": "F", "count": 6, "mean_charge": -0.87, "in_the_perfect_crystal": -0.9}]}}}, "second_code": {"method": "Our DFT code repeated the stable states in r²SCAN as single points on VASP's structures and spins, with its own PAW files and its own energies of the elements. It then searched each for a lower electronic state, with the spin free and the atoms held. The structures, the band edges, any change in a larger supercell and any hydrogen-like estimate are taken from the first calculation, so those aren't checked.", "levels_above_valence_band": {"(+3/+2)": {"VASP_eV": 2.08, "dft_eV": 2.2, "difference_as_percent_of_the_gap": 1.3}, "(+2/+1)": {"VASP_eV": 4.12, "dft_eV": 4.21, "difference_as_percent_of_the_gap": 1.0}, "(+1/0)": {"VASP_eV": 6.44, "dft_eV": 6.5, "difference_as_percent_of_the_gap": 0.6}}, "formation_energy_from_the_elements_in_mid_gap": {"VASP_eV": 3.56, "dft_eV": 3.46, "difference_as_percent": -2.9}, "search_by_charge": {"+3": "It found no state more than 0.05 eV lower.", "+2": "It found no state more than 0.05 eV lower.", "+1": "It found no state more than 0.05 eV lower.", "0": "It found no state more than 0.05 eV lower."}}, "g0w0": {"method": "Our DFT code ran G₀W₀ from r²SCAN, without spin–orbit coupling, on the host's own cell, with a k-mesh of 5×3×3, and on the defect's closed shells, with the supercell's 78 sites and one k-point. A closed shell's quasiparticle gives the level with the atoms held, and our own code corrects that for the cell's size, taking its charge as a point. VASP's energy of the relaxation that follows is added where an electron leaves, and subtracted where one arrives. A level that takes several electrons at once is the mean of its steps. These levels weren't converged in the cell's size or checked against measurements, and a d or f level can depend strongly on the functional from which G₀W₀ starts.", "host's_gap_eV": 12.54, "levels": {"(+3/+2)": {"r²SCAN's_level_as_percent_of_HSE06's_gap": 22, "doubt": "Our DFT code warned of this quasiparticle, or it mixes several of r²SCAN's orbitals.", "G₀W₀'s_level_above_its_valence_band_eV": 3.5, "as_percent_of_its_gap": 28, "steps": [{"from_charge": 3, "to_charge": 2, "G₀W₀'s_level_with_the_atoms_held_eV": 5.66, "r²SCAN's_relaxation_energy_eV": 2.04, "change_in_a_larger_supercell_eV": -0.12}]}}}}, "HSE06": {"method": {"name": "HSE06 supercell at one k-point, with the atoms relaxed from where r²SCAN left them after a search in PBEsol, and also from where the other hybrid did, and corrected for its size, with r²SCAN's changes of energy in a larger supercell of 192 atoms", "program": "Our DFT code, after the semilocal runs in VASP 6.6.1, with our own scripts for the search, the relaxations and the size correction", "known_error": "As it's run here, against 33 measured levels of 4d and 5d metals on a site (21 in Si or Ge), this method was 0.12 eV off on average, or 10% of the gap (32% at worst), and mostly too high, where guessing mid-gap is 26% off. Any that it didn't find in the gap (6) count as at its edge. That passed our mark. The tests of the method as it's run here weren't blind: the calculation, and our rules for which values count, were refined after results on those cases had been seen, though nothing was fitted to them."}, "values": {"host_band_gap_eV": 9.47, "stable_charges": [3, 2, 1, 0], "transition_levels": [{"charges": "+3/+2", "above_valence_band_eV": 2.04, "below_conduction_band_eV": 7.42}, {"charges": "+2/+1", "above_valence_band_eV": 4.15, "below_conduction_band_eV": 5.32}, {"charges": "+1/0", "above_valence_band_eV": 6.56, "below_conduction_band_eV": 2.9}], "capture_of_a_carrier": {"charge_before": 2, "captures": "electron", "zero_phonon_line_eV": 5.32, "relaxation_energy_eV": 1.7, "mean_phonon_energy_meV": 73, "huang_rhys_factor": 23.3, "classical_barrier_to_nonradiative_capture_eV": 1.93, "emission_peak_if_radiative_eV": 3.62, "emission_width_at_300_K_eV": 0.88}}}, "DD-RSH-CAM": {"method": {"name": "DD-RSH-CAM supercell at one k-point, with the atoms relaxed from where r²SCAN left them after a search in PBEsol, and corrected for its size, with r²SCAN's changes of energy in a larger supercell of 192 atoms", "program": "Our DFT code, after the semilocal runs in VASP 6.6.1, with our own scripts for the search, the relaxations and the size correction", "known_error": "As it's run here, against 31 measured levels of 4d and 5d metals on a site (21 in Si or Ge), this method was 0.17 eV off on average, or 13% of the gap (32% at worst), and mostly too high, where guessing mid-gap is 25% off. Any that it didn't find in the gap (6) count as at its edge. That passed our mark. It gave no value for 2 more. The tests of the method as it's run here weren't blind: the calculation, and our rules for which values count, were refined after results on those cases had been seen, though nothing was fitted to them."}, "values": {"host_band_gap_eV": 14.21, "stable_charges": [3, 2, 1, 0, -2], "transition_levels": [{"charges": "+3/+2", "above_valence_band_eV": 4.91, "below_conduction_band_eV": 9.3}, {"charges": "+2/+1", "above_valence_band_eV": 7.08, "below_conduction_band_eV": 7.13}, {"charges": "+1/0", "above_valence_band_eV": 9.66, "below_conduction_band_eV": 4.56}, {"charges": "0/-2", "above_valence_band_eV": 13.52, "below_conduction_band_eV": 0.69}], "capture_of_a_carrier": {"charge_before": 2, "captures": "electron", "zero_phonon_line_eV": 7.13, "relaxation_energy_eV": 1.84, "mean_phonon_energy_meV": 73, "huang_rhys_factor": 25.3, "classical_barrier_to_nonradiative_capture_eV": 3.79, "emission_peak_if_radiative_eV": 5.29, "emission_width_at_300_K_eV": 0.92}}}}, "agreement": "The functionals r²SCAN, HSE06 and DD-RSH-CAM agree that this defect can turn positive (a donor level), but not on whether it can also turn negative (an acceptor level): in r²SCAN and HSE06 it is stable at a charge of +3, +2, +1 and 0; in DD-RSH-CAM at +3, +2, +1, 0 and −2. A level counts here however deep it is, and needn't dope the crystal. Of the levels that can be compared, (+3/+2) differs most: r²SCAN, HSE06 and DD-RSH-CAM put it 22%, 22% and 35% of the way up their gaps, and differ by 13% of the gap. These results aren't independent: the hybrids start from r²SCAN's structures and spins, or from each other's, and try no other charge, and r²SCAN takes HSE06's band edges.", "formation_energy_from_the_elements_in_mid_gap": {"about": "The guest comes from its element at 0 K, and any atom that it replaces returns to its own, so no compound limits their chemical potentials. The Fermi level is in the middle of HSE06's gap, and each method has its own lowest charge there. The elements have r²SCAN's structures and magnetic orders in each method, but for weak moments and moves worth under 0.05 eV, and any change that r²SCAN found in a larger supercell is added in each. Unless it's noted otherwise, the r²SCAN and rev-vdW-DF2 values are VASP's, shifted by our DFT code's difference from it on single points in r²SCAN. The HSE06 value comes from the same code and supercells as its levels, with no dispersion forces. The rev-vdW-DF2 value comes from single points in VASP on r²SCAN's structures and spins, at each charge within 0.5 eV of the lowest in r²SCAN. HSE06's and rev-vdW-DF2's formation energies haven't been checked against measurements. HSE06's value rests on elemental Nb, and a hybrid is poorly suited to a metal with partly filled d bands.", "r²SCAN": {"program": "VASP, shifted towards our DFT code", "charge": 1, "energy_eV": 3.46}, "HSE06": {"program": "our DFT code", "charge": 1, "energy_eV": 3.17, "by_charge_with_fermi_level_at_valence_band_top_eV": {"+3": -7.76, "+2": -5.72, "+1": -1.57, "0": 5.0}}, "rev-vdW-DF2": {"program": "VASP, shifted towards our DFT code", "charge": 1, "energy_eV": 4.07}, "agreement": {"on_the_sign": "they agree", "spread_eV": 0.9, "spread_as_percent_of_the_mean_size": 25}}, "explaining_quantities": {"about": "These are for the first supercell, and the charges that came out stable, except those whose energy is only an estimate. Each functional relaxes from the last one's structure, and stops once it's predicted to gain under 8 meV more (16 in r²SCAN, after its first step), so distances may be a few hundredths of an Å off its own minimum, or still the last one's. One k-point can split bonds that should be equal, by as much as 6% for a soft centre in a narrow gap, and so a splitting of that size doesn't show a real distortion. A guest's move off its site may be false too. Orbitals are Kohn–Sham ones at the supercell's one k-point, which misses the band edges, and count from that functional's own valence-band top with no correction for the cell's charge, so they aren't transition levels. The nearest atoms needn't all be bonded.", "host_band_edges_on_r²SCAN's_structure_with_the_mean_potentials_aligned": {"r²SCAN": {"valence_band_top_eV": 0.0, "conduction_band_bottom_eV": 8.05}, "HSE06": {"valence_band_top_eV": -1.13, "conduction_band_bottom_eV": 8.34}}, "host_static_permittivity_in_r²SCAN_principal_values": [4.6, 5.4, 5.4], "r²SCAN": {"moments_and_shares": "within VASP's atomic spheres", "nearest_atoms_of_the_replaced_atom_Å": {"F": [1.98, 1.98, 1.99, 1.99, 1.99, 1.99]}, "by_charge": {"+3": {"nearest_atoms_Å": {"F": [1.92, 1.95, 1.95, 1.95, 1.98, 1.98, 2.08]}, "guest_off_its_site_Å": 0.49, "largest_move_of_a_host_atom_Å": 0.95, "the_cell's_moment_μB": 0, "highest_filled_orbital": {"eV": -0.21, "percent_on_the_guest": 0}, "lowest_empty_orbital": {"eV": 3.16, "percent_on_the_guest": 82}}, "+2": {"no_atom_moved_in_this_functional": true, "nearest_atoms_Å": {"F": [1.94, 1.94, 2.01, 2.01, 2.01, 2.01]}, "guest_off_its_site_Å": 0.0, "largest_move_of_a_host_atom_Å": 0.16, "the_cell's_moment_μB": 1, "moment_on_the_guest_μB": 0.82, "highest_filled_orbital": {"eV": 2.84, "percent_on_the_guest": 85}, "lowest_empty_orbital": {"eV": 3.95, "percent_on_the_guest": 83}}, "+1": {"nearest_atoms_Å": {"F": [2.05, 2.06, 2.07, 2.07, 2.15, 2.15]}, "guest_off_its_site_Å": 0.01, "largest_move_of_a_host_atom_Å": 0.17, "the_cell's_moment_μB": 2, "moment_on_the_guest_μB": 1.61, "highest_filled_orbital": {"eV": 4.28, "percent_on_the_guest": 87}, "lowest_empty_orbital": {"eV": 5.18, "percent_on_the_guest": 88}}, "0": {"nearest_atoms_Å": {"F": [2.16, 2.16, 2.19, 2.19, 2.2, 2.2]}, "guest_off_its_site_Å": 0.01, "largest_move_of_a_host_atom_Å": 0.22, "the_cell's_moment_μB": 3, "moment_on_the_guest_μB": 2.31, "highest_filled_orbital": {"eV": 6.21, "percent_on_the_guest": 91}, "lowest_empty_orbital": {"eV": 8.6, "percent_on_the_guest": 8}}}}, "HSE06": {"moments_and_shares": "Hirshfeld's and Voronoi's, in our DFT code", "nearest_atoms_of_the_replaced_atom_Å": {"F": [1.98, 1.98, 1.99, 1.99, 1.99, 1.99]}, "by_charge": {"+3": {"nearest_atoms_Å": {"F": [1.91, 1.94, 1.94, 1.94, 1.96, 1.97, 2.05]}, "guest_off_its_site_Å": 0.5, "largest_move_of_a_host_atom_Å": 0.97, "the_cell's_moment_μB": 0, "highest_filled_orbital": {"eV": -0.21, "percent_on_the_guest": 0}, "lowest_empty_orbital": {"eV": 4.92, "percent_on_the_guest": 67}}, "+2": {"nearest_atoms_Å": {"F": [1.93, 1.93, 2.0, 2.0, 2.0, 2.0]}, "guest_off_its_site_Å": 0.0, "largest_move_of_a_host_atom_Å": 0.16, "the_cell's_moment_μB": 1, "moment_on_the_guest_μB": 0.83, "highest_filled_orbital": {"eV": 3.09, "percent_on_the_guest": 71}, "lowest_empty_orbital": {"eV": 5.77, "percent_on_the_guest": 71}}, "+1": {"nearest_atoms_Å": {"F": [2.03, 2.05, 2.05, 2.05, 2.11, 2.12]}, "guest_off_its_site_Å": 0.01, "largest_move_of_a_host_atom_Å": 0.14, "the_cell's_moment_μB": 2, "moment_on_the_guest_μB": 1.66, "highest_filled_orbital": {"eV": 4.85, "percent_on_the_guest": 73}, "lowest_empty_orbital": {"eV": 7.28, "percent_on_the_guest": 73}}, "0": {"nearest_atoms_Å": {"F": [2.15, 2.15, 2.17, 2.17, 2.19, 2.19]}, "guest_off_its_site_Å": 0.01, "largest_move_of_a_host_atom_Å": 0.2, "the_cell's_moment_μB": 3, "moment_on_the_guest_μB": 2.48, "highest_filled_orbital": {"eV": 6.76, "percent_on_the_guest": 76}, "lowest_empty_orbital": {"eV": 10.06, "percent_on_the_guest": 2}}}}, "DD-RSH-CAM": {"moments_and_shares": "Hirshfeld's and Voronoi's, in our DFT code", "nearest_atoms_of_the_replaced_atom_Å": {"F": [1.99, 1.99, 1.99, 1.99, 1.99, 1.99]}, "by_charge": {"+3": {"nearest_atoms_Å": {"F": [1.89, 1.91, 1.92, 1.92, 1.93, 1.93, 1.98]}, "guest_off_its_site_Å": 0.52, "largest_move_of_a_host_atom_Å": 1.02, "the_cell's_moment_μB": 0, "highest_filled_orbital": {"eV": -0.22, "percent_on_the_guest": 0}, "lowest_empty_orbital": {"eV": 10.04, "percent_on_the_guest": 68}}, "+2": {"nearest_atoms_Å": {"F": [1.92, 1.92, 1.98, 1.98, 1.98, 1.98]}, "guest_off_its_site_Å": 0.0, "largest_move_of_a_host_atom_Å": 0.16, "the_cell's_moment_μB": 1, "moment_on_the_guest_μB": 0.84, "highest_filled_orbital": {"eV": 3.67, "percent_on_the_guest": 72}, "lowest_empty_orbital": {"eV": 10.86, "percent_on_the_guest": 70}}, "+1": {"nearest_atoms_Å": {"F": [2.04, 2.04, 2.06, 2.06, 2.08, 2.09]}, "guest_off_its_site_Å": 0.0, "largest_move_of_a_host_atom_Å": 0.11, "the_cell's_moment_μB": 2, "moment_on_the_guest_μB": 1.67, "highest_filled_orbital": {"eV": 5.55, "percent_on_the_guest": 74}, "lowest_empty_orbital": {"eV": 12.45, "percent_on_the_guest": 73}}, "0": {"nearest_atoms_Å": {"F": [2.15, 2.16, 2.16, 2.16, 2.18, 2.18]}, "guest_off_its_site_Å": 0.01, "largest_move_of_a_host_atom_Å": 0.2, "the_cell's_moment_μB": 3, "moment_on_the_guest_μB": 2.52, "highest_filled_orbital": {"eV": 7.81, "percent_on_the_guest": 78}, "lowest_empty_orbital": {"eV": 14.82, "percent_on_the_guest": 2}}, "-2": {"nearest_atoms_Å": {"F": [2.2, 2.23, 2.26, 2.28, 2.61, 2.62]}, "guest_off_its_site_Å": 0.55, "largest_move_of_a_host_atom_Å": 2.36, "the_cell's_moment_μB": 3, "moment_on_the_guest_μB": 2.56, "highest_filled_orbital": {"eV": 9.27, "percent_on_the_guest": 26}, "lowest_empty_orbital": {"eV": 15.02, "percent_on_the_guest": 7}}}}}, "structure": {"host": {"relaxed_in": "r²SCAN", "relaxed_by": "our DFT code", "cell": {"a": 4.619, "c": 3.045}, "sites": [["Mg", "2a", 0, 0, 0], ["F", "4f", 0.303, 0.303, 0]], "starting_structure": "a measured one from the Crystallography Open Database"}, "defect_in_r²SCAN": {"supercell_vectors_Å": [[9.239, 0.0, -3.045], [0.0, 4.619, -9.134], [4.619, 9.239, 0.0]], "the_16_nearest_atoms_from_the_guest_by_charge_Å": {"+3": [["F", 1.64, 1.0, -0.01], ["F", -0.85, 0.35, -1.72], ["F", -0.86, 0.35, 1.72], ["F", -1.18, -1.55, 0.0], ["F", 1.0, -1.1, 1.3], ["F", 1.0, -1.1, -1.3], ["F", -0.72, 1.95, 0.0], ["F", -2.95, 0.98, 0.01], ["Mg", 0.27, -0.48, -3.24], ["Mg", 0.26, -0.47, 3.24], ["Mg", -2.32, 1.89, -1.63], ["Mg", -2.3, 1.9, 1.65], ["F", 1.59, 0.97, 2.97], ["F", 1.63, 0.95, -2.98], ["Mg", 2.68, 1.98, -1.61], ["Mg", 2.69, 1.98, 1.6]], "+2": [["F", 1.37, 1.37, 0.0], ["F", -1.37, -1.37, 0.0], ["F", 0.89, -0.89, 1.56], ["F", -0.9, 0.89, 1.56], ["F", 0.9, -0.89, -1.56], ["F", -0.9, 0.89, -1.56], ["Mg", 0.0, 0.0, -3.2], ["Mg", 0.0, -0.01, 3.2], ["F", -1.36, 3.13, 0.01], ["F", 1.36, -3.14, -0.01], ["F", 3.17, -1.36, -0.01], ["F", -3.18, 1.36, 0.01], ["F", 1.39, 1.39, 3.0], ["F", -1.39, -1.39, -3.0], ["F", 1.41, 1.39, -3.01], ["F", -1.41, -1.39, 3.01]], "+1": [["F", 1.46, 1.45, 0.0], ["F", -0.92, 0.91, 1.61], ["F", 0.91, -0.91, -1.61], ["F", -1.47, -1.46, 0.0], ["F", 0.94, -0.95, 1.69], ["F", -0.95, 0.94, -1.69], ["Mg", 0.0, -0.02, 3.17], ["Mg", -0.01, 0.01, -3.18], ["F", -1.38, 3.16, 0.0], ["F", 1.37, -3.16, 0.0], ["F", 3.18, -1.38, -0.01], ["F", -3.19, 1.37, 0.0], ["F", 1.4, 1.4, 3.03], ["F", 1.41, 1.39, -3.03], ["F", -1.42, -1.39, 3.03], ["F", -1.4, -1.41, -3.03]], "0": [["F", 1.55, 1.5, 0.0], ["F", -1.55, -1.51, 0.01], ["F", -0.96, 0.95, -1.72], ["F", 0.97, -0.95, -1.72], ["F", 0.96, -0.95, 1.73], ["F", -0.97, 0.94, 1.73], ["Mg", 0.0, 0.0, -3.13], ["Mg", -0.01, 0.0, 3.14], ["F", -1.4, 3.18, 0.01], ["F", 1.4, -3.18, 0.0], ["F", -3.2, 1.38, 0.01], ["F", 3.2, -1.38, 0.01], ["Mg", -2.34, 2.32, -1.53], ["Mg", 2.34, -2.32, 1.54], ["F", -1.41, -1.41, -3.05], ["Mg", 2.34, -2.33, -1.54]]}}}, "notes": {"on all the methods": ["Charges from +3 to −3 were calculated, in a supercell of 78 atoms whose images lie 9.7 Å apart. There, at one mean-value k-point, away from Γ, VASP relaxed 64 defect structures with PBEsol, and then, with r²SCAN, the best at each charge that the defect held. A relaxation stops, often at its first step in the second functional, once it is predicted to gain under 4 meV more in the first or 8 meV in the second (16 after its first step), and that gain is counted. One that runs out of steps may have up to 50 meV left. The size correction (after Kumagai and Oba) uses a static permittivity of 4.6 to 5.4 by axis. Of the structures in PBEsol, 24 began from random distortions, at charges of +3, +2, +1 and 0. Where PBEsol left other forms near the best there, the lowest few were relaxed in r²SCAN too. Last, five in PBEsol began from the best structure of a nearby charge. That stage, with its finds carried to nearby charges, lowered the first supercell's own state by 0.20 eV at +3. Since the first supercell's size can decide between close structures, three more of them, at a charge of +3, were relaxed in r²SCAN in a larger one too. No clearly lower state came of that. Afterwards the best structure was relaxed again in r²SCAN with another net moment: 3 μB at −2. Such starting structures were picked by the spins that a hybrid or a second code had found in a first pass, by close d orbitals, or by the next charge's new spin. That gave a lower state, in the first supercell by 0.34 eV at −2 (from 1 to 3 μB).", "Only the nearest neighbours are listed, so longer bonds may be left out.", "Every value leaves out spin–orbit coupling, which in r²SCAN hardly changes the host's gap.", "The host was relaxed with its symmetry kept. On a coarser k-mesh that both codes took, VASP's gap with the supercell's PAW files differs from our DFT code's in HSE06 by −0.035 eV (−0.4%), and in DD-RSH-CAM by −0.087 eV (−0.6%). The conduction-band bottom is set by our DFT code's gap, so depths below it from VASP's cells would change by as much against VASP's own.", "DD-RSH-CAM's share of exact exchange comes from the electronic permittivity in r²SCAN, and wasn't made self-consistent. Fitted to the screening in the random-phase approximation on r²SCAN's bands, its inverse range is 1.53 Å⁻¹.", "The search can still miss a lower structure. In 91 settled defects of a random sample, twelve further random starting structures at each charge that they held lowered the least energy at some Fermi level by over 0.1 eV in 11, in r²SCAN's first supercell. The median of those falls was 0.4 eV (17% of the gap), and the largest 1.9 eV. Counting unstable charges too, 27 of 424 states fell by over 0.1 eV. This record's values include no such further random structures.", "At a charge of +3, the stage with random starts replaced the search's earlier state, for a gain of under 0.5 eV. That earlier state may not have gone on to any larger supercell or hybrid, where it could be the lower. ", "To scale any error here, 0.1 eV is 1.1% of this crystal's gap in HSE06. The tests and other runs of ours that the methods' notes cite mostly used earlier builds of the programs."], "on r²SCAN": ["Aligned by the mean electrostatic potential, HSE06's valence-band top lies 1.13 eV below r²SCAN's, and its conduction-band bottom 0.29 eV above r²SCAN's, whose gap is 8.05 eV with the supercell's settings. Unless it is said below, a deep level stays put while those edges move, so its depth changes by that edge's shift.", "With r²SCAN, VASP also relaxed the states that are stable or nearly so in a larger supercell, of 192 atoms whose images lie 13.1 Å apart, and corrected them likewise. That changed their energies by +0.25 eV at +3, +0.13 eV at +2, +0.03 eV at +1 and −0.01 eV at 0. The results include those changes, while the structures and the relaxation that follows a capture are the first cell's. Any other charge takes the change of the nearest one that was repeated. Counting from the valence-band top, the first cell alone gave (+3/+2) at 2.20 eV; (+2/+1) at 4.23 eV; (+1/0) at 6.47 eV. A still larger cell might move (+3/+2) and (+2/+1) by up to as much again, either way.", "At a charge of +3, it has 7 F at 1.92 to 2.08 Å, where Mg had 6 F at 1.99 Å, and lies 0.5 Å off the site, and one F atom has moved 1.0 Å towards the defect's site. At a charge of +2, with one unpaired electron and 90% of the atoms' spin on one Nb, it has 6 F at 1.94 to 2.01 Å, where Mg had 6 F at 1.99 Å. At a charge of +1, with two unpaired electrons and 94% of the atoms' spin on one Nb, it has 6 F at 2.05 to 2.15 Å, where Mg had 6 F at 1.99 Å. At a charge of 0, with three unpaired electrons and 95% of the atoms' spin on one Nb, it has 6 F at 2.16 to 2.20 Å, where Mg had 6 F at 1.99 Å.", "At a charge of +2 the defect can capture an electron from the conduction-band bottom, which frees 5.34 eV. The atoms then move, by 1.7 amu^½ Å in mass-weighted distance, and give 1.71 eV to phonons, so the emission peaks at 3.63 eV. Of that relaxation, 0.64 eV is the correction for the cell's size, mostly for the ions' polarisation beyond it. The motion and its forces are only those within the cell. By the forces that set off that motion, the phonons' mean energy is 70 meV, and so the Huang–Rhys factor is 24. That makes the band 0.82 eV wide at half its height in the cold, and 0.87 eV at 300 K. The two states' parabolas cross 1.9 eV up, which is the classical barrier to capture without light. Any error in HSE06's gap passes into these energies. Stiff modes rule the phonons' mean energy, so the Huang–Rhys factor is a lower bound. This isn't the light of a transition within Nb's own d or f shells, which wasn't calculated. In our tests of an earlier version of this method in GaN, emission peaks were 0.15 to 0.9 eV too low, or 4 to 26% of its gap.", "Where Nb has a partly filled d or f shell, its levels are less sure, since r²SCAN misplaces such a shell.", "With the Fermi level at the valence-band top, the formation energy is 33.10 eV at a charge of −3. By these runs that charge is never stable, and in a larger cell the defect may not keep it.", "F₂ is taken as no richer than at 1000 K and 1 bar, and all else is at 0 K. With the Fermi level less than 4.32 eV above the valence-band top its energy is below zero, so it would form until it had pushed the Fermi level back.", "At a charge of −1, where it isn't stable, the last carriers may be the band's own, which only so small a cell holds near the defect. The size correction reaches 4.1 eV in the first supercell, so the energy at a charge of +3 and +2 is less sure. HSE06 often makes so wide a gap too narrow, by a few tenths of an eV or, in the widest, by over 2 eV, so levels may lie further from one edge or both than is given, and one just inside the true gap may be missed. The edges' error also passes into the formation energies of charged states, and of those with a shallow or localised carrier.", "The chemical potentials rest on energies at 0 K in r²SCAN, by our DFT code, of the elements, the host and any competing phases, each relaxed within its symmetry and searched for lower magnetic states in small cells. Those phases were picked from lists of known and predicted crystals by earlier calculations and learned potentials' estimates, so one may have been missed. Unmeasured cells that seem to be only the host with a little of the guest weren't counted."], "on HSE06": ["Our DFT code then relaxed the perfect cell and nine of the defect's structures in HSE06, on the same lattice. The perfect cell's atoms hardly moved. The valence-band top and the gap of 9.47 eV are HSE06's by our DFT code for the crystal's own cell, whose atoms were relaxed likewise, but on a k-mesh and with its symmetry kept. That hardly changed the gap.", "At each structure's end our DFT code searched for a lower electronic state, with the net spin free. The atoms were held in that search, so it can miss a state that is lower only once they have moved. For the states that count it found none more than 0.03 eV lower.", "At a charge of −3 the defect was also relaxed from the structure and spin that it has in DD-RSH-CAM, which gave the state that counts, whose gain on relaxing is from there.", "With r²SCAN, VASP also relaxed the states that are stable or nearly so in a larger supercell, of 192 atoms whose images lie 13.1 Å apart, and corrected them likewise. That changed their energies by +0.25 eV at +3, +0.13 eV at +2, +0.03 eV at +1 and −0.01 eV at 0. HSE06 wasn't run in that cell, and its energies at those charges are given the same changes. A still larger cell might move a level by up to as much again, either way. Any other charge takes the change of the nearest one that was repeated.", "As the Fermi level rises through the gap, the defect's charge goes from +3 to +2, then +1, then 0. (+3/+2) lies 2.04 eV above the valence-band top and 7.42 eV below the conduction-band bottom. (+2/+1) lies 4.15 eV above the valence-band top and 5.32 eV below the conduction-band bottom. (+1/0) lies 6.56 eV above the valence-band top and 2.90 eV below the conduction-band bottom. No negative state was found to be stable in the gap.", "Counting from the valence-band top, the study from r²SCAN's energies, in the same gap, has (+3/+2) at 2.08 eV; (+2/+1) at 4.12 eV; (+1/0) at 6.44 eV.", "At a charge of +3, it has 7 F at 1.91 to 2.05 Å, where Mg had 6 F at 1.99 Å, and lies 0.5 Å off the site, and one F atom has moved 1.0 Å towards the defect's site. At a charge of +2, with one unpaired electron and 82% of the atoms' spin on one Nb, it has 6 F at 1.93 to 2.00 Å, where Mg had 6 F at 1.99 Å. At a charge of +1, with two unpaired electrons and 83% of the atoms' spin on one Nb, it has 6 F at 2.03 to 2.12 Å, where Mg had 6 F at 1.99 Å. At a charge of 0, with three unpaired electrons and 83% of the atoms' spin on one Nb, it has 6 F at 2.15 to 2.19 Å, where Mg had 6 F at 1.99 Å.", "The defect's own relaxation in HSE06 gained 0.03 eV at +3, 0.01 eV at +2, 0.04 eV at +1, 0.01 eV at 0, 0.02 eV at −1, 0.18 eV at −2 and 0.11 eV at −3.", "At a charge of +2 the defect can capture an electron from the conduction-band bottom, which frees 5.32 eV. The atoms then move, by 1.6 amu^½ Å in mass-weighted distance, and give 1.70 eV to phonons, so the emission peaks at 3.62 eV. Of that relaxation, 0.66 eV is the correction for the cell's size, mostly for the ions' polarisation beyond it. The motion and its forces are only those within the cell. By the forces that set off that motion, the phonons' mean energy is 73 meV, and so the Huang–Rhys factor is 23. That makes the band 0.83 eV wide at half its height in the cold, and 0.88 eV at 300 K. The two states' parabolas cross 1.9 eV up, which is the classical barrier to capture without light. Any error in HSE06's gap passes into these energies. Stiff modes rule the phonons' mean energy, so the Huang–Rhys factor is a lower bound. This isn't the light of a transition within Nb's own d or f shells, which wasn't calculated. This hybrid's light, as it's calculated here, wasn't checked against measurement.", "Where Nb has a partly filled d or f shell, its levels are less sure, since its starting structures and spins come from semilocal functionals, and a hybrid too can misplace such a shell.", "HSE06 often makes so wide a gap too narrow, by a few tenths of an eV or, in the widest, by over 2 eV, so levels may lie further from one edge or both than is given, and one just inside the true gap may be missed."], "on DD-RSH-CAM": ["Our DFT code then relaxed the perfect cell and eight of the defect's structures in DD-RSH-CAM, on the same lattice. The perfect cell's atoms moved by up to 0.01 Å, which gained 0.03 eV, and the defect's structures were given the same moves beforehand. The valence-band top and the gap of 14.21 eV are DD-RSH-CAM's by our DFT code for the crystal's own cell, whose atoms were relaxed likewise, but on a k-mesh and with its symmetry kept. That widened the gap by 0.01 eV. DD-RSH-CAM's share of exact exchange falls from 100% at short range to 51% at long range, which is the inverse of the crystal's electronic permittivity, and is half way between at 0.3 Å.", "At each structure's end our DFT code searched for a lower electronic state, with the net spin free. The atoms were held in that search, so it can miss a state that is lower only once they have moved. For the states that count it found none more than 0.03 eV lower.", "With r²SCAN, VASP also relaxed the states that are stable or nearly so in a larger supercell, of 192 atoms whose images lie 13.1 Å apart, and corrected them likewise. That changed their energies by +0.25 eV at +3, +0.13 eV at +2, +0.03 eV at +1 and −0.01 eV at 0. DD-RSH-CAM wasn't run in that cell, and its energies at those charges are given the same changes. A still larger cell might move a level by up to as much again, either way. Any other charge takes the change of the nearest one that was repeated.", "As the Fermi level rises through the gap, the defect's charge goes from +3 to +2, then +1, then 0, then −2. (+3/+2) lies 4.91 eV above the valence-band top and 9.30 eV below the conduction-band bottom. (+2/+1) lies 7.08 eV above the valence-band top and 7.13 eV below the conduction-band bottom. (+1/0) lies 9.66 eV above the valence-band top and 4.56 eV below the conduction-band bottom. (0/−2) lies 13.52 eV above the valence-band top and 0.69 eV below the conduction-band bottom. It takes more than one electron at once (negative U), and there the charge −1 lies 0.49 eV higher.", "Counting from the valence-band top, the study from r²SCAN's energies, in HSE06's gap of 9.5 eV, has (+3/+2) at 2.08 eV; (+2/+1) at 4.12 eV; (+1/0) at 6.44 eV. That puts (+3/+2) 7.39 eV, (+2/+1) 5.34 eV and (+1/0) 3.03 eV below HSE06's conduction-band bottom.", "At a charge of +3, it has 7 F at 1.89 to 1.98 Å, where Mg had 6 F at 1.99 Å, and lies 0.5 Å off the site, and one F atom has moved 1.0 Å towards the defect's site. At a charge of +2, with one unpaired electron and 83% of the atoms' spin on one Nb, it has 6 F at 1.92 to 1.98 Å, where Mg had 6 F at 1.99 Å. At a charge of +1, with two unpaired electrons and 84% of the atoms' spin on one Nb, it has 6 F at 2.04 to 2.09 Å, where Mg had 6 F at 1.99 Å. At a charge of 0, with three unpaired electrons and 84% of the atoms' spin on one Nb, it has 6 F at 2.15 to 2.18 Å, where Mg had 6 F at 1.99 Å. At a charge of −2, with three unpaired electrons and 84% of the atoms' spin on one Nb, it has 6 F at 2.20 to 2.62 Å, where Mg had 6 F at 1.99 Å, and lies 0.6 Å off the site, and one F atom has moved 2.4 Å off its site.", "The defect's own relaxation in DD-RSH-CAM gained 0.24 eV at +3, 0.07 eV at +2, 0.07 eV at +1, 0.01 eV at 0, 0.26 eV at −1, 0.28 eV at −2 and 0.49 eV at −3.", "At a charge of +2 the defect can capture an electron from the conduction-band bottom, which frees 7.13 eV. The atoms then move, by 1.6 amu^½ Å in mass-weighted distance, and give 1.84 eV to phonons, so the emission peaks at 5.29 eV. Of that relaxation, 0.65 eV is the correction for the cell's size, mostly for the ions' polarisation beyond it. The motion and its forces are only those within the cell. By the forces that set off that motion, the phonons' mean energy is 73 meV, and so the Huang–Rhys factor is 25. That makes the band 0.86 eV wide at half its height in the cold, and 0.92 eV at 300 K. The two states' parabolas cross 3.8 eV up, which is the classical barrier to capture without light. Any error in DD-RSH-CAM's gap passes into these energies. Stiff modes rule the phonons' mean energy, so the Huang–Rhys factor is a lower bound. This isn't the light of a transition within Nb's own d or f shells, which wasn't calculated. This hybrid's light, as it's calculated here, wasn't checked against measurement.", "Where Nb has a partly filled d or f shell, its levels are less sure, since its starting structures and spins come from semilocal functionals, and a hybrid too can misplace such a shell.", "In our tests on seven alkali halides, DD-RSH-CAM's gap was within 0.45 eV of the measured one in five, and 0.8 and 1.3 eV too wide in the two fluorides. So this gap may be too wide, and levels may lie nearer one edge or both than is given."]}, "run_times": ["HSE06 single point, with a search for lower states, in our DFT code, 2 runs (78 atoms): 225 to 4,861 s each on 8 vCPUs (AMD EPYC, Intel Xeon).", "HSE06 relaxation, with a search for lower states, in our DFT code, 11 runs (78 atoms): 119 to 3,604 s each on 8 vCPUs (AMD EPYC, Intel Xeon).", "HSE06 band edges of the host in our DFT code (6 atoms): 5 s on 16 vCPUs (AMD EPYC).", "HSE06 relaxation of the host's own cell in our DFT code (6 atoms): 10 s on 8 vCPUs (AMD EPYC).", "HSE06 band edges of the host in our DFT code (6 atoms): 11 s on 8 vCPUs (AMD EPYC).", "DD-RSH-CAM single point, with a search for lower states, in our DFT code, 2 runs (78 atoms): 546 to 5,289 s each on 8 vCPUs (AMD EPYC, Intel Xeon).", "DD-RSH-CAM relaxation, with a search for lower states, in our DFT code, 10 runs (78 atoms): 270 to 13,430 s each on 8 vCPUs (AMD EPYC, Intel Xeon).", "DD-RSH-CAM band edges of the host in our DFT code (6 atoms): 10 s on 16 vCPUs (AMD EPYC).", "DD-RSH-CAM relaxation of the host's own cell in our DFT code (6 atoms): 80 s on 8 vCPUs (Intel Xeon).", "DD-RSH-CAM band edges of the host in our DFT code (6 atoms): 14 s on 8 vCPUs (AMD EPYC).", "HSE06 single point of a reference in our DFT code, 2 runs (1 to 2 atoms): 20 to 24 s each on 8 vCPUs (AMD EPYC).", "r²SCAN single point, with a search for lower states, in our DFT code, 5 runs (78 atoms): 30 to 114 s each on 8 vCPUs (AMD EPYC, Intel Xeon).", "r²SCAN single point of a reference in our DFT code, 2 runs (1 to 2 atoms): 4 to 15 s each on 8 vCPUs (AMD EPYC, Intel Xeon).", "G₀W₀ of the host in our DFT code (6 atoms): 6 s on 16 vCPUs (AMD EPYC).", "G₀W₀ of a doped supercell in our DFT code (78 atoms): 72 s on 16 vCPUs (Intel Xeon)."]}